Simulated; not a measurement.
{"formula": "CrRu5Ir6", "space_group": "Cmmm", "property": "electric field gradients and quadrupole couplings", "method": {"name": "r²SCAN", "program": "dft", "known_error": "These runs use the DFT code's usual PAW data, as the ground state did."}, "notes": ["The gradients are for atoms at rest. Vzz is the tensor's principal value of largest size. A coupling is the size of eQVzz/h, for the isotope's tabulated quadrupole moment Q (Stone, IAEA, INDC(NDS)-0833, 2021). A site's number counts its element's sites in the structure's order.", "Spin–orbit coupling is left out, which can move the gradients at and beside Ir. In our tests it moved some heavy elements' by next to nothing, and Bi's in Bi₂Se₃ by over half.", "The gradients are those of the magnetic state, whose order, uneven filling of the orbitals or slight distortion can give a site a gradient or an asymmetry that the structure's symmetry forbids. Where it makes a site's atoms differ, the largest is given. An NQR line leaves out the hyperfine field of that order, which would split it.", "The remaining notes are on the crystal's structure and ground state.", "r²SCAN puts the magnetic metals Cr, Fe and Co too low in energy beside many of their compounds, so one that has been made can seem unstable, most of all where that element is among its competing phases.", "r²SCAN can give a metal moments that are too large, or that the real one lacks, and can choose the wrong order."], "caution": "Some of these results are doubtful; see the notes after them.", "values": {"sites": {"Cr": {"Vzz_1e21_V_per_m2": null}, "Ru1": {"Vzz_1e21_V_per_m2": -1.3, "asymmetry": 0.83, "isotope": "101Ru", "quadrupole_coupling_size_MHz": 14.5, "highest_NQR_line_MHz": 3.95}, "Ru2": {"Vzz_1e21_V_per_m2": 1.16, "asymmetry": 0.54, "isotope": "101Ru", "quadrupole_coupling_size_MHz": 12.9, "highest_NQR_line_MHz": 3.68}, "Ru3": {"Vzz_1e21_V_per_m2": 0.55, "asymmetry": 0.69, "isotope": "101Ru", "quadrupole_coupling_size_MHz": 6.15, "highest_NQR_line_MHz": 1.71}, "Ir1": {"Vzz_1e21_V_per_m2": -2.59, "asymmetry": 0.7, "Vzz_axis": "along b", "isotope": "191Ir", "quadrupole_coupling_size_MHz": 51.2, "highest_NQR_line_MHz": 27.6}, "Ir2": {"Vzz_1e21_V_per_m2": -1.61, "asymmetry": 0.5, "Vzz_axis": "along a", "isotope": "191Ir", "quadrupole_coupling_size_MHz": 31.7, "highest_NQR_line_MHz": 16.5}}}, "structure": {"cell": {"a": 3.808, "b": 11.435, "c": 7.614}, "sites": [["Cr", "2a", 0, 0, 0], ["Ru", "2d", 0, 0, 0.5], ["Ru", "4i", 0, 0.3308, 0], ["Ru", "4j", 0, 0.3336, 0.5], ["Ir", "4l", 0, 0.5, 0.251], ["Ir", "8n", 0, 0.1661, 0.249]], "relaxed_in": "r²SCAN", "starting_structure": "a calculated one from the Alexandria database"}, "ground_state": {"method": "r²SCAN", "program": "dft", "energy_above_hull_meV_per_atom": 56, "magnetic_order": "antiferromagnetic"}, "notes_on_the_results": {"notes": ["In 10²¹ V/m², Vzz comes out as +0.05 (asymmetry 0.38) at Cr. That isn't given as a value, since it changes much with the k-points.", "At Ir2, a coarser mesh of k-points changes the gradient by 10%.", "By Löwdin's projections in the DFT code, Ir1's d orbitals hold 7.83 electrons, and dxy + dx²−y² − (dxz + dyz)/2 − dz² is +0.04, with z along the axis of Vzz; Ir2's d orbitals hold 7.83 electrons, and dxy + dx²−y² − (dxz + dyz)/2 − dz² is +0.01, with z along the axis of Vzz. These counts move charge from anions to cations, so they compare only between sites with like neighbours, and to about 0.03 electron. A positive imbalance makes Vzz more positive, but uneven p orbitals, which aren't counted, often outweigh it.", "The gradient at Ir1 and Ir2 is less sure than the known error says.", "At Ru1, Ru2 and Ru3, a coarser mesh of k-points may change the gradient by up to a quarter, or by 0.04 × 10²¹ V/m² where it is small.", "Where the asymmetry is near 1, Vzz's sign and axis say little."]}, "run_times": {"this_property": ["r²SCAN single point with electric field gradients (24 atoms, 576 k-points, spin-polarised): 6.0 min on 16 vCPUs (Intel Xeon).", "r²SCAN single point with electric field gradients on a coarser k-mesh as a check (24 atoms, 324 k-points, spin-polarised): 3.7 min on 16 vCPUs (Intel Xeon).", "r²SCAN single point (24 atoms, 324 k-points, spin-polarised): 4.3 min on 16 vCPUs (Intel Xeon).", "Together these used 3.7 vCPU-hours."]}}